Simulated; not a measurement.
{"formula": "La4Ge3", "space_group": "I-43d", "property": "surface energy and work function", "of": {"face": "(1 1 0)", "terminations": ["half a plane of Ge, with LaGe at 0.81 Å beneath it as cut", "half a plane of Ge, with LaGe at 0.81 Å beneath it as cut"]}, "method": {"name": "r²SCAN on a slab", "program": "dft", "known_error": "In our r²SCAN tests, work functions were 0.2 eV too low on average and up to 0.7 (37 faces of 16 crystals), and five elements' mean surface energies within 21% of measurement; compounds' are untested."}, "notes": ["The surface stress is rough: in our test on one face of a metal, it went from 0.8 to 1.9 N/m with the mesh and the thickness.", "The cut leaves half of one plane on each side, and a face that ends in a whole plane can have very different values.", "The cut breaks 19.2 La–Ge (3.08 to 3.44 Å) and 6.4 La–La (3.68 Å) bonds per nm², for the two new faces together.", "The slab's two sides end in the same planes, but their atoms may lie differently, so its energy and stress are their means, and any pair of numbers has one for each.", "The slab is bare and stoichiometric. A learned potential (PET-OMat) chose its cut and starting positions, from which r²SCAN relaxed it, with its middle held. A reconstruction may have been missed, and no other thickness was tried."], "caution": "The crystal's structure or ground state is in some doubt; see the notes after the results.", "values": {"mean_surface_energy_J_per_m2": 1.08, "work_function_eV": [3.19, 3.16], "mean_tensile_surface_stress_averaged_over_directions_N_per_m": 0.0, "outer_atoms_move_out_from_slab_middle_A": [{"Ge": -0.44}, {"Ge": -0.43}]}, "structure": {"cell": {"a": 9.397}, "sites": [["La", "16c", 0.0656, 0.0656, 0.0656], ["Ge", "12a", 0.375, 0, 0.25]], "relaxed_in": "r²SCAN", "starting_structure": "a calculated one from the Open Quantum Materials Database", "slab": {"atoms": 56, "thickness_A": 13.3, "surface_cell": {"a": 8.14, "b": 15.58, "gamma": 100.0}}}, "ground_state": {"method": "r²SCAN", "program": "dft", "energy_above_hull_meV_per_atom": 0, "magnetic_order": "none"}, "notes_on_the_results": {"notes": ["Another cut of this face gives 1.12 J/m², as the mean of its two sides.", "Another cut of this face gives 1.2 J/m².", "The remaining notes are on the crystal's structure and ground state.", "The ground state's bands, in r²SCAN, touch or overlap only slightly, and that functional can close a real gap."]}, "run_times": {"this_property": ["The learned potential PET-OMat, first guess at the structure, which DFT may not use (14 atoms): 10 s on 4 vCPUs (AMD EPYC).", "The learned potential PET-OMat, screening and relaxations of candidate slabs, 3 runs (at most 112 atoms): from 61 s (1 face) to 2.6 min (8 faces) on 16 vCPUs, summing to 5.6 min.", "r²SCAN relaxation in a fixed cell, 7 runs (cell with vacuum): from 1.8 min (42 atoms, 15 k-points, 5 steps) to 5.0 min (56 atoms, 15 k-points, 5 steps) on 16 vCPUs (AMD EPYC), summing to 19 min.", "r²SCAN single point, 9 runs: from 1.9 min (42 atoms, 36 k-points, cell with vacuum) to 4.7 min (56 atoms, 28 k-points, cell with vacuum) on 16 vCPUs (AMD EPYC), summing to 25 min.", "r²SCAN single point, 2 runs (14 atoms): 3.0 min (490 k-points) and 3.3 min (504 k-points) on 4 vCPUs (AMD EPYC).", "Together these used 13 vCPU-hours.", "These runs were for 7 cuts of its faces together."]}}